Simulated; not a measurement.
{"formula": "AgSnSiSe4", "space_group": "I-4", "property": "band gap", "method": {"name": "HSE06, without phonons or spin–orbit coupling", "program": "dft", "known_error": "In our tests HSE06 left no gap in two magnets that are measured to have one of about 1 eV or more."}, "notes": ["The calculation keeps the crystal's symmetry, so it could miss a gap that needs orbitals or charges to order, or atoms to pair."], "caution": "Some of these results are doubtful; see the notes after them.", "values": {"band_gap_eV": 0.0, "sizes_of_the_largest_moments_within_atomic_spheres_μB": {"Sn": 0.14, "Se": 0.1}}, "structure": {"cell": {"a": 6.178, "c": 10.38}, "sites": [["Ag", "2a", 0, 0, 0], ["Sn", "2b", 0, 0, 0.5], ["Si", "2c", 0, 0.5, 0.25], ["Se", "8g", 0.2234, 0.2601, 0.1493]], "relaxed_in": "r²SCAN+rVV10", "starting_structure": "a calculated one from the Alexandria database"}, "ground_state": {"method": "r²SCAN+rVV10", "program": "dft", "energy_above_hull_meV_per_atom": 120, "band_gap_eV": 0.0, "band_gap_with_spin_orbit_eV": 0.0, "magnetic_order": "ferromagnetic", "kind_of_order_is_decided_in_this_method": false}, "notes_on_the_results": {"notes": ["It isn't counted as a half-metal in HSE06: the majority spin has a gap of 1.48 eV, but the Fermi level lies at or beyond its lower edge.", "HSE06's run for the gap ends with other moments than the ground state's: the net moment per formula unit goes from 0.59 to 0.97 μB.", "The remaining notes are on the crystal's structure and ground state.", "The magnetic order is undecided, since no order with opposed spins was tried. DFT often gives a metal weak moments that the real one lacks, so this one's may not be real."]}, "run_times": {"this_property": ["HSE06 single point with band energies (7 atoms, 75 k-points, bands at 8 k-points, spin-polarised): 66 s on 16 vCPUs (AMD EPYC).", "PBEsol+U single point (7 atoms, 16 k-points, spin-polarised): 7 s on 4 vCPUs (AMD EPYC).", "HSE06 single point (7 atoms, 75 k-points, spin-polarised): 54 s on 16 vCPUs (AMD EPYC).", "Together these used 32 vCPU-minutes."]}}